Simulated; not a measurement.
{"formula": "BaPdThTe3", "space_group": "Cmcm", "property": "relaxed structure and formation energy", "method": {"name": "r²SCAN+rVV10", "program": "our DFT code"}, "notes": ["A learned potential took the relaxation's first steps, and DFT finished it. No distortion of lower symmetry was looked for, except any that an order of spins or orbitals brings, so the crystal may be unstable against one.", "The values with spin–orbit coupling rest on a further run, with no atom moved. All the others leave it out. In our tests on ThN and ThTe, the coupling raised the formation energy by 0.01 eV per atom in our DFT code, but by 0.06 and 0.03 in VASP.", "The hull is built from a list of measured and predicted phases of these elements, in the same method. Most of those were relaxed by a learned potential and then loosely by DFT, which in a few left the potential's cell as it was.", "In our tests the cohesive energies of 22 transition metals missed by 0.4 eV per atom on average, and a compound carries its elements' errors in proportion.", "In our tests the cohesive energies of Th to Cm missed by up to 1 eV per atom.", "A label such as Te1 counts that element's sites, in the structure's order.", "The formation energy is relative to bcc Ba, fcc Pd (ferromagnetic in r²SCAN+rVV10, unlike the real metal; the moments lower that metal by about 10 meV per Pd atom), fcc Th and trigonal Te.", "Our list of phases has no other structure of this formula, so none was compared.", "Thorium has no stable isotope, so this crystal is radioactive.", "Without spin–orbit coupling, a narrow gap in r²SCAN+rVV10 of a compound of Sb, Te, Hg or Tl can be too wide as well as too narrow."], "caution": "Some of these results are doubtful; see the notes after them.", "structure": {"cell": {"a": 4.459, "b": 15.043, "c": 11.371}, "sites": [["Ba", "4c", 0, 0.2501, 0.25], ["Pd", "4c", 0, 0.5302, 0.25], ["Th", "4a", 0, 0, 0], ["Te", "4c", 0, 0.9228, 0.25], ["Te", "8f", 0, 0.3584, 0.5591]], "relaxed_in": "r²SCAN+rVV10", "before_relaxation": {"source": "a calculated one from the Alexandria database", "space_group": "Cmcm", "cell": {"a": 4.491, "b": 15.238, "c": 11.44}, "sites": [["Ba", "4c", 0, 0.2491, 0.25], ["Pd", "4c", 0, 0.5292, 0.25], ["Th", "4a", 0, 0, 0], ["Te", "4c", 0, 0.9227, 0.25], ["Te", "8f", 0, 0.3599, 0.5588]]}}, "values": {"formation_energy_eV_per_atom": -1.494, "energy_above_hull_meV_per_atom": 0, "cohesive_energy_eV_per_atom": 4.92, "band_gap_eV": 0.55, "gap_is_direct": false, "least_direct_gap_eV": 0.63, "density_g_per_cm3": 7.48, "volume_Å3_per_atom": 31.78, "magnetic_order": "none", "formation_energy_with_spin_orbit_eV_per_atom": -1.486, "band_gap_with_spin_orbit_eV": 0.49, "least_direct_gap_with_spin_orbit_eV": 0.58, "dimensions_of_bonding": 3, "is_polar": false, "nearest_neighbours_Å": {"Pd–Te": 2.74, "Th–Te": 3.07, "Ba–Te": 3.42}, "neighbours": {"Ba": "8 Te (2 at 3.42, 4 at 3.51 and 2 at 3.87 Å)", "Pd": "4 Te (2 at 2.74 and 2 at 2.75 Å) and 4 Th at 3.64 Å [PdTe₄ tetrahedron, angles 105 to 111°]", "Th": "6 Te (2 at 3.07 and 4 at 3.16 Å) and 4 Pd at 3.64 Å [ThTe₆ octahedron, angles 87 to 93°]", "Te1": "2 Pd at 2.75 Å (108° apart), 2 Th at 3.07 Å and 2 Ba at 3.42 Å", "Te2": "1 Pd at 2.74 Å, 2 Th at 3.16 Å and 3 Ba (2 at 3.51 and 1 at 3.87 Å)"}, "shortest_distances_of_other_pairs_Å": {"Ba–Pd": 3.99}, "lowest_mixture_of_other_formulas": [{"formula": "BaTh2Te5", "space_group": "I4/mcm", "share_of_atoms": 0.571, "formation_energy_eV_per_atom": -1.627, "structure_is_by_analogy": true}, {"formula": "BaTe", "space_group": "Fm-3m", "share_of_atoms": 0.191, "formation_energy_eV_per_atom": -2.114, "structure_is_from": "the Materials Project"}, {"formula": "Pd3Te2", "space_group": "R32", "share_of_atoms": 0.119, "formation_energy_eV_per_atom": -0.389, "structure_is_from": "OQMD"}, {"formula": "ThPd4", "space_group": "Imma", "share_of_atoms": 0.119, "formation_energy_eV_per_atom": -0.806, "structure_is_from": "Alexandria"}], "energy_above_that_mixture_meV_per_atom": -19}, "notes_on_the_results": {"notes": ["With a gap as narrow as this crystal's, r²SCAN+rVV10 can put the wrong valley lowest, as it does in Ge.", "Through its 8 Te, Ba shares faces with 2 Ba, edges with 4 Ba, 3 Pd and 6 Th, and corners with 4 Pd and 4 Th. Through its 4 Te, Pd shares edges with 3 Ba and 4 Th, and corners with 4 Ba and 2 Pd (Pd–Te–Pd 108°). Through its 6 Te, Th shares edges with 6 Ba, 4 Pd and 2 Th, and corners with 4 Ba and 2 Th (Th–Te–Th 136°).", "The relaxed crystal is itself among the listed phases, one from Alexandria.", "No moments survive from a start with parallel spins.", "The band gap is indirect, from Γ to a point near k = (0, 0.77, 0). The least direct gap lies at a point near k = (0, 0.5, 0). Here k is in the reciprocal axes of the conventional cell."], "on_the_method": {"known_error": "On compounds with a large volume per atom in our tests, it missed measured formation enthalpies by 0.06 eV per atom and volumes by 1.7% on average. Its competing phases and elements may have used any of our builds. Put on one zero, their energies agreed within 0.13 meV per atom in nine of ten, but about one magnetic run in fifty ended in another state."}}, "run_times": {"relaxation_and_ground_state": ["The learned potential PET-MAD, first guess at the structure, which DFT may not use (12 atoms): 12 s on 4 vCPUs (Intel Xeon).", "Our DFT code, r²SCAN+rVV10 single point, 3 runs (12 atoms): from 21 s (48 k-points) to 38 s (24 k-points, spin-polarised) on 4 vCPUs (Intel Xeon), summing to 90 s.", "Our DFT code, r²SCAN+rVV10 single point (12 atoms, 160 k-points): 20 s on 16 vCPUs (Intel Xeon).", "Our DFT code, r²SCAN+rVV10 relaxation (12 atoms, 81 k-points, 6 steps): 9 s on 16 vCPUs (AMD EPYC).", "Our DFT code, r²SCAN+rVV10 single point with band energies, 2 runs (12 atoms, 81 k-points): 6 s (bands at 18 k-points) and 11 s (bands at 82 k-points) on 16 vCPUs (AMD EPYC).", "Our DFT code, r²SCAN+rVV10 single point with band energies, 2 runs (12 atoms, 81 k-points, bands at 7 k-points): 28 to 29 s each on 4 vCPUs (Intel Xeon).", "Our DFT code, r²SCAN+rVV10+SOC single point with band energies (12 atoms, 48 k-points, bands at 10 k-points): 13 s on 16 vCPUs (AMD EPYC).", "Together these used 26 vCPU-minutes."]}}